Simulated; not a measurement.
{"formula": "Ho", "space_group": "P6_3/mmc", "property": "the elastic constants, and the bulk, shear and Young's moduli", "method": {"name": "small strains, starting from the crystal as relaxed in AM05", "program": "VASP 6.6.1", "run_in": "AM05", "as_run": ["VASP strained the relaxed crystal, in AM05."], "in_general": "The cell is strained slightly along each independent direction, its atoms are relaxed, and the elastic constants are read from the stresses, in the ground state's own method and magnetic order. The moduli are Hill's means for a dense polycrystal at 0 K. They say how a perfect crystal gives at first, and nothing of when it yields or breaks. Our DFT code, VASP or ABINIT gives the forces and stresses, and our own scripts fit the constants to them. Outside our DFT code they also relax the atoms, and they correct VASP's stress for its cutoff.", "caveats": ["Our PAW files hold the 4f electrons of Ho in the core, as those of a trivalent ion, so its 4f moments and levels are left out unless a method treats that shell by name."]}, "notes": ["VASP strained the relaxed crystal, in AM05."], "values": {"bulk_modulus_in_GPa": 43, "shear_modulus_in_GPa": 28, "Young's_modulus_in_GPa": 70}, "structure": {"cell": {"a": 3.543, "c": 5.512}, "sites": [["Ho", "2c", "1/3", "2/3", 0.25]], "relaxed_in": "AM05", "starting_structure": "a measured one from the Crystallography Open Database"}, "notes_on_the_results": {"notes": ["Elastic constants in GPa (atoms relaxed under strains of about 2%, x along a and y in the plane of a and b): C₁₁ = 76.8, C₁₂ = 20.5, C₁₃ = 25.9, C₃₃ = 91.0, C₄₄ = 27.9.", "A polycrystal, by Hill's mean: bulk modulus 43.0 GPa, shear modulus 28.2 GPa, Young's modulus 69.5 GPa, Poisson's ratio 0.23."]}, "run_times": {"this_calculation": ["The learned potential PET-OMat, finite-difference Hessian to precondition DFT's relaxation, 4 runs (2 atoms): 1 to 7 s each on 4 vCPUs (AMD EPYC), summing to 16 s.", "VASP, AM05 relaxation in a fixed cell for the elastic constants, 4 runs (2 atoms, 7,935 k-points): from 29 s (1 step) to 7.0 min (3 steps) on 16 vCPUs, summing to 14 min.", "Together these used 3.6 vCPU-hours."]}}